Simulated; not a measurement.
{"formula": "Sr8Rh5", "space_group": "Pm-3m", "property": "surface energy and work function", "of": {"face": "(1 1 1)", "termination": "half a plane of Rh, with 4 Sr at 1.05 Å beneath it as cut"}, "method": {"name": "r²SCAN on a slab", "program": "dft", "known_error": "In our r²SCAN tests, work functions were 0.2 eV too low on average and up to 0.7 (37 faces of 16 crystals), and five elements' mean surface energies within 21% of measurement; compounds' are untested."}, "notes": ["The surface stress is rough: in our test on one face of a metal, it went from 0.8 to 1.9 N/m with the mesh and the thickness.", "The cut leaves half of one plane on each side, and a face that ends in a whole plane can have very different values.", "The cut breaks 13.2 Sr–Rh (3.12 to 3.16 Å), 13.2 Sr–Sr (3.60 to 3.65 Å) and 3.3 Rh–Rh (3.63 Å) bonds per nm², for the two new faces together.", "The slab is bare and stoichiometric. A learned potential (PET-OMat) chose its cut and starting positions, from which r²SCAN relaxed it. A reconstruction may have been missed, and no other thickness was tried."], "caution": "Some of these results are doubtful; see the notes after them.", "structure": {"cell": {"a": 7.251}, "sites": [["Sr", "8g", 0.2517, 0.2517, 0.2517], ["Rh", "1a", 0, 0, 0], ["Rh", "1b", 0.5, 0.5, 0.5], ["Rh", "3c", 0, 0.5, 0.5]], "relaxed_in": "r²SCAN", "starting_structure": "a calculated one from the Materials Project", "slab": {"atoms": 78, "thickness_A": 12.6, "surface_cell": {"a": 10.26, "b": 17.76, "gamma": 90.0}}}, "values": {"surface_energy_J_per_m2": 0.52, "work_function_eV": 2.39, "tensile_surface_stress_averaged_over_directions_N_per_m": 1.7, "outer_atoms_move_out_from_slab_middle_A": {"Rh": -0.97}}, "ground_state": {"method": "r²SCAN", "program": "dft", "energy_above_hull_meV_per_atom": 113, "magnetic_order": "none"}, "notes_on_the_results": {"notes": ["Relaxing forms new Rh–Rh bonds of 2.56 Å in place of severed ones.", "It moves Rh atoms by up to 1.3 Å, so the values are of a face that has rearranged, and may no longer end as it was cut.", "Another cut of this face gives 0.55 J/m², as the mean of its two sides."]}, "run_times": {"this_property": ["The learned potential PET-OMat, first guess at the structure, which DFT may not use (13 atoms): 9 s on 4 vCPUs (Intel Xeon).", "The learned potential PET-OMat, screening and relaxations of candidate slabs, 3 runs (at most 112 atoms): from 82 s (1 face) to 9.2 min (8 faces) on 16 vCPUs, summing to 13 min.", "r²SCAN relaxation in a fixed cell, 8 runs (cell with vacuum): from 32 s (26 atoms, 25 k-points, 4 steps) to 3.1 min (78 atoms, 12 k-points, 6 steps) on 16 vCPUs, summing to 10 min.", "r²SCAN single point, 10 runs: from 21 s (26 atoms, 64 k-points, cell with vacuum) to 2.5 min (78 atoms, 24 k-points, cell with vacuum) on 16 vCPUs (AMD EPYC), summing to 12 min.", "r²SCAN single point, 3 runs (13 atoms): from 67 s (576 k-points) to 2.5 min (624 k-points) on 4 vCPUs (AMD EPYC), summing to 5.7 min.", "Together these used 9.7 vCPU-hours.", "These runs were for 8 cuts of its faces together."]}}